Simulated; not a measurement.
{"formula": "LuBiO4", "space_group": "C2/c", "property": "surface energy and band edges", "of": {"face": "(0 1 0)", "termination": "2 O, with Lu at 0.94 Å beneath it as cut"}, "method": {"name": "r²SCAN on a slab, with HSE06 for the band edges that are marked so", "program": "dft", "known_error": "In our tests on ten faces, ionisation energies were on average 0.4 eV off in HSE06 and 0.8 in r²SCAN, and up to 1.1 and 1.7 too low (MgO), and seven faces' affinities 0.3 and 0.4 eV off on average, and up to 0.9 and 1.2; the surface energy is untested."}, "notes": ["The cut breaks 14.4 Lu–O (2.30 Å) bonds per nm², for the two new faces together.", "The slab is bare and stoichiometric. A learned potential (PET-OMat) chose its cut and starting positions, from which r²SCAN relaxed it, with its middle held. A reconstruction may have been missed."], "structure": {"cell": {"a": 7.169, "b": 10.979, "c": 5.201, "beta": 131.8}, "sites": [["Lu", "4e", 0, 0.134, 0.25], ["Bi", "4e", 0, 0.6065, 0.25], ["O", "8f", 0.1824, 0.2807, 0.672], ["O", "8f", 0.248, 0.0279, 0.761]], "relaxed_in": "r²SCAN", "starting_structure": "a calculated one from the Open Quantum Materials Database", "slab": {"atoms": 36, "thickness_A": 16.5, "surface_cell": {"a": 5.2, "b": 5.36, "gamma": 94.5}}}, "values": {"surface_energy_J_per_m2": 1.01, "ionisation_energy_eV": 7.79, "electron_affinity_eV": 6.8, "ionisation_energy_hse06_eV": 8.62, "electron_affinity_hse06_eV": 6.59, "gap_at_face_eV": 0.99, "tensile_surface_stress_averaged_over_directions_N_per_m": 1.5, "outer_atoms_move_out_from_slab_middle_A": {"O": -0.01}}, "ground_state": {"method": "r²SCAN", "program": "dft", "energy_above_hull_meV_per_atom": 0, "magnetic_order": "none"}, "notes_on_the_results": {"notes": ["The values leave out spin–orbit coupling, which takes the crystal's gap from 0.99 to 0.99 eV, and can move both band edges.", "The remaining notes are on the crystal's structure and ground state.", "At its size, the gap in r²SCAN is typically 20 to 40% too narrow, by our tests, and can be under half the real one."]}, "run_times": {"this_property": ["The learned potential PET-OMat, first guess at the structure, which DFT may not use (12 atoms): 13 s on 4 vCPUs (AMD EPYC).", "The learned potential PET-OMat, screening and relaxations of candidate slabs, 3 runs (at most 128 atoms): from 45 s (1 face) to 7.6 min (13 faces) on 16 vCPUs (AMD EPYC), summing to 10 min.", "r²SCAN relaxation in a fixed cell, 7 runs (cell with vacuum): from 24 s (24 atoms, 25 k-points, 7 steps) to 1.7 min (72 atoms, 16 k-points, 8 steps) on 16 vCPUs (AMD EPYC), summing to 7.1 min.", "r²SCAN single point, 11 runs: from 16 s (24 atoms, 36 k-points, cell with vacuum) to 4.2 min (60 atoms, 99 k-points, cell with vacuum) on 16 vCPUs (AMD EPYC), summing to 13 min.", "r²SCAN single point, 4 runs: from 16 s (24 atoms, 12 k-points, cell with vacuum) to 31 s (12 atoms, 252 k-points) on 4 vCPUs (AMD EPYC), summing to 97 s.", "r²SCAN single point with band energies, 3 runs (cell with vacuum): from 52 s (36 atoms, 36 k-points, bands at 38 k-points) to 2.2 min (60 atoms, 99 k-points, bands at 29 k-points) on 16 vCPUs (AMD EPYC), summing to 4.8 min.", "r²SCAN single point with band energies, 2 runs (12 atoms, bands at 1 k-point): 9 s (112 k-points) and 12 s (128 k-points) on 4 vCPUs (AMD EPYC).", "HSE06 single point with band energies (12 atoms, 112 k-points, bands at 1 k-point): 32 s on 16 vCPUs (AMD EPYC).", "HSE06 single point, 3 runs (cell with vacuum): from 3.8 min (24 atoms, 12 k-points) to 51 min (36 atoms, 16 k-points) on 16 vCPUs (AMD EPYC), summing to 82 min.", "Together these used 31 vCPU-hours.", "These runs were for 4 cuts of its faces together."]}}